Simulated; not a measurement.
{"formula": "Hf3ZrZn4", "space_group": "P4/mmm", "property": "orbital make-up of the electronic states", "method": {"name": "r²SCAN, with Löwdin's projections of the states", "program": "our DFT code", "known_error": "In our tests on 61 crystals, our DFT code and VASP agreed within 0.05 eV on a centre and 1 point on a share nine times in ten, but another choice of orbitals often changes a share by 10 to 60% of itself, and typically moves a centre by 0.1 eV, or by 0.3 for an early metal's d and 0.7 for a metal's p."}, "notes": ["Our DFT code projects the states on free atoms' orbitals, made orthogonal by Löwdin's method, and our own script averages over energy, so counts and shares are approximate.", "A shell's centre is the mean energy of the middle 80% of its filled states, over all its element's atoms, and its marks are the means around their 10% and 90% points. Its count includes its share of the bonds, so a formally empty shell has one too.", "In our tests against measurement (in arXiv:1505.05245 and arXiv:2007.11150), r²SCAN put the d states of Zn and Cd 1.6 to 3.2 eV too high.", "Energies are from the Fermi level, and states are counted down to −17 eV. A shell may have gaps between its marks, so its centre is a mean and needn't be a level. Weight in a distant band can pull a mark far out, and the centre too.", "Densities of states are of both spins, and are converged to about 5%, except beside narrow peaks and in dips. Those at the Fermi level are averaged over about 0.1 eV, so beside a steep edge they take in its tail.", "The rest of the states lies in shells that aren't named, such as most elements' outer s, or in no orbital, as between the atoms. Most metals' empty p shells aren't projected on, so their neighbours' counts and shares take in part of that weight.", "These states are calculated without spin–orbit coupling, which would split Hf 5d."], "structure": {"cell": {"a": 3.287, "c": 13.178}, "sites": [["Hf", "1a", 0, 0, 0], ["Hf", "2g", 0, 0, 0.2482], ["Zr", "1b", 0, 0, 0.5], ["Zn", "2h", 0.5, 0.5, 0.1242], ["Zn", "2h", 0.5, 0.5, 0.3706]], "relaxed_in": "r²SCAN", "starting_structure": "a calculated one from the Alexandria database"}, "values": {"filled_shells": {"Hf 5d": {"electrons_per_atom": 3.6, "centre_eV": -1.99, "lower_mark_eV": -5.5, "upper_mark_eV": -0.4}, "Zr 4d": {"electrons_per_atom": 3.5, "centre_eV": -1.72, "lower_mark_eV": -5.0, "upper_mark_eV": -0.4}, "Zn 3d": {"electrons_per_atom": 9.9, "centre_eV": -7.41, "lower_mark_eV": -7.6, "upper_mark_eV": -7.2}}, "states_at_the_fermi_level_per_eV_per_atom": 0.2, "mean_states_per_eV_per_atom_in_ranges_from_the_fermi_level": {"−1.5 to 0 eV": 0.71, "−0.3 to 0 eV": 0.41, "0 to 0.3 eV": 0.15, "0 to 1.5 eV": 0.6}, "shares_at_the_fermi_level_percent": {"Hf 5d": 59, "Zr 4d": 21, "Zn 3d": 1, "the rest": 19}, "states_at_the_fermi_level_per_eV_per_atom_of_its_element": {"Hf 5d": 0.31, "Zr 4d": 0.32, "Zn 3d": 0.005}}, "ground_state": {"method": "r²SCAN", "program": "our DFT code", "energy_above_hull_meV_per_atom": 20, "magnetic_order": "none"}, "notes_on_the_results": {"notes": ["Within 1.5 eV of the Fermi level the density of states, per eV and atom and averaged over about 0.1 eV, is highest (1.35) at −0.70 eV. It stays above half of that from −0.97 to −0.33 eV. Within 1.5 eV of the Fermi level it is lowest (0.13) at +0.10 eV."]}, "run_times": {"this_property": ["Our DFT code, r²SCAN single point with density of states (8 atoms, 363 k-points, 2,000-point k-mesh for the density of states): 15 s on 16 vCPUs (AMD EPYC)."]}}